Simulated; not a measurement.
{"property": "how strain changes a hop's barrier", "host": "rutile SnO2", "formula": "SnO2", "defect": "an interstitial Pt", "symbol": "Pt_i", "method": "Plane-wave PAW DFT, in a supercell of 120 sites with one k-point away from Γ, Gaussian smearing of 0.01 eV and no symmetry, at 0 K and without vibrations, dispersion or spin–orbit coupling. The starts are the lowest form and the highest saddle of the lowest path for long-range travel that a search with elastic bands had found in r²SCAN, without strain and with an older build. r²SCAN relaxed the atoms to 0.005 eV/Å without strain, and to 0.01 at each strain of the series. The saddle, to twice those forces, came from a minimum-mode search that tested its curvature and order once but not its ends, and was mostly followed by relaxations across that mode and our own Newton steps along it. HSE06 and PBEsol each moved the atoms again, without strain. Each method has its own lattice and elastic constants, and its cutoff's middle is 570 eV in r²SCAN, 510 eV in HSE06 and 510 eV in PBEsol. Each relaxed cell was searched for lower electronic states. A strained one starts from the unstrained structure and magnetic order, so another form may come lower under strain. Dipoles come from the stress less the perfect supercell's, averaged over the defect's own symmetry. Charged formation energies have Kumagai and Oba's correction, with r²SCAN's static permittivity and its slope in the strain. Their dipoles take the band edge's own slope, in place of the program's estimated offset. A barrier is a plain difference of energies.", "known_error": "This kind missed its check against measurements. The main methods missed five measured migration volumes, all small, by 93% of their mean size on average. Only one was in a host with a gap, germanium, where r²SCAN has the right sign but over twice the size. No saddle's anisotropy was checked. A migration volume can depend on the supercell's size, mostly in oxides and Ge. In r²SCAN a larger supercell changed 13 of 77 migration volumes by over 10% and 0.5 Å³, with a median of 19% among those. Ten of them were among the 32 in oxides, and two among the five in Ge.", "definitions": "Strain and stress are positive in tension. The conventional cell's a lies along x and its b in the plane of x and y, and tensors are listed as xx, yy, zz, yz, xz and xy. The elastic dipole is minus the formation energy's slope in the strain, with the atoms' chemical potentials fixed. The relaxation volume is that energy's slope in the pressure, where 1 Å³ is 6.24 meV/GPa. It's the crystal's change of volume at a fixed number of sites. An atom's listed neighbours are only its nearest, and may leave out bonds that are over about a tenth longer. A charged defect's values depend on where its electrons go, and have the Fermi level tied to the valence band's top unless they name the conduction band. Where a strain splits either edge, dipoles and slopes take its mean. The barrier is the saddle's energy over the lowest form's, which needn't lie beside it, and leaves out the defect's formation. The migration dipole is the saddle's less the mean over the lowest form's orientations, and a positive migration volume means that pressure raises the barrier. Under biaxial strain the crystal is a film on the named plane with a free face, and under uniaxial stress a bar along the named direction with free sides, both by linear elasticity. Slopes are for the printed orientation under each equivalent plane or direction. The series takes at each sign the one that lowers the energy most, as if the defect could turn, and does so for the form and the saddle separately, so it gives the easiest copy of this hop, which needn't be enough for long-range travel. The barrier's slopes hold only while a strain splits the lowest form's orientations by less than kT.", "notes": ["This charge needn't be the stable one at a given Fermi level.", "Without strain, one such path runs only along one line, or any equivalent one, and the search found none as low that spreads further."], "host_crystal": {"space_group": "P4_2/mnm", "a_b_c_Å": {"r²SCAN": [4.76, 4.76, 3.201], "HSE06": [4.755, 4.755, 3.188], "PBEsol": [4.769, 4.769, 3.212]}, "volume_per_atom_Å3": {"r²SCAN": 12.08, "HSE06": 12.01, "PBEsol": 12.18}, "bulk_modulus_GPa": {"r²SCAN": 203, "HSE06": 206, "PBEsol": 187}, "elastic_constants_in_r²SCAN_GPa": {"C11": 255, "C12": 174, "C13": 152, "C33": 437, "C44": 100, "C66": 205}, "band_gap_eV": {"r²SCAN": 1.78, "HSE06": 2.94, "PBEsol": 0.92}, "gap_under_pressure_meV_per_GPa": {"r²SCAN": 53.5, "HSE06": 55.0, "PBEsol": 53.6}}, "lowest_form": {"charge": 2, "net_spin_μB": 0, "structure_in_r²SCAN": {"point_group_within_0.1_Å": "-1", "in_words": "One Pt lies between the sites, with 4 O at 1.99 to 2.08 Å and 2 Sn at 2.67 Å. The host's other largest moves are Sn by 0.31 Å and Sn by 0.31 Å.", "nearest_atoms_Å": ["Pt 0.00 0.00 0.00", "O -1.07 -1.68 0.01", "O 1.07 1.68 -0.01", "O -1.29 0.84 -1.41", "O 1.29 -0.84 1.41", "Sn -2.67 0.03 0.10", "Sn 2.67 -0.03 -0.10"]}, "Bader_charges_and_volumes_in_r²SCAN": "Pt +0.74 e and 14.8 Å³; the perfect host's O -1.31 e and 13.2 Å³; the perfect host's Sn +2.63 e and 9.9 Å³", "elastic_dipole_eV": {"r²SCAN": [17.8, 21.5, 15.4, 1.8, -8.6, -3.6], "HSE06": [18.3, 22.2, 14.7, 2.1, -8.5, -4.0], "PBEsol": [16.2, 20.0, 15.0, 1.5, -8.0, -3.4]}, "relaxation_volume_Å3": {"r²SCAN": 14.9, "HSE06": 15.0, "PBEsol": 15.1}, "relaxation_volume_with_the_Fermi_level_at_the_conduction_band_Å3": {"r²SCAN": 32.1, "HSE06": 32.7, "PBEsol": 32.3}}, "saddle": {"charge": 2, "net_spin_μB": 0, "structure_in_r²SCAN": {"point_group_within_0.1_Å": "-4", "in_words": "One Pt lies between the sites, with 4 O at 2.06 Å and 4 Sn at 2.80 Å.", "nearest_atoms_Å": ["Pt 0.00 0.00 0.00", "O -1.09 -1.63 0.65", "O 1.63 -1.09 -0.65", "O -1.63 1.09 -0.65", "O 1.09 1.63 0.65", "Sn -0.01 2.66 -0.86", "Sn -2.66 -0.01 0.86", "Sn 0.01 -2.66 -0.86", "Sn 2.66 0.01 0.86"]}, "Bader_charges_and_volumes_in_r²SCAN": "Pt +0.65 e and 15.4 Å³", "elastic_dipole_eV": {"r²SCAN": [19.8, 19.8, 12.7, 0.0, 0.0, 0.0], "HSE06": [20.6, 20.6, 12.0, 0.0, 0.0, 0.0], "PBEsol": [17.7, 17.7, 11.8, 0.0, 0.0, 0.0]}, "relaxation_volume_Å3": {"r²SCAN": 14.6, "HSE06": 14.9, "PBEsol": 14.4}, "relaxation_volume_with_the_Fermi_level_at_the_conduction_band_Å3": {"r²SCAN": 31.7, "HSE06": 32.6, "PBEsol": 31.5}}, "hop": {"largest_moves_between_its_ends": "Pt by (0.0, 0.0, -1.6) Å", "barrier_eV": {"r²SCAN": 1.1, "HSE06": 1.08, "PBEsol": 1.11}, "migration_dipole_eV": {"r²SCAN": [0.1, 0.1, -2.7, 0.0, 0.0, 0.0], "HSE06": [0.4, 0.4, -2.7, 0.0, 0.0, 0.0], "PBEsol": [-0.4, -0.4, -3.2, 0.0, 0.0, 0.0]}, "migration_volume_Å3": {"r²SCAN": -0.3, "HSE06": -0.1, "PBEsol": -0.7}, "slopes_of_the_barrier": {"meV_per_%_of_biaxial_strain": {"(0 0 1)": {"r²SCAN": -21, "HSE06": -27, "PBEsol": -15}}, "meV_per_%_of_strain_under_uniaxial_stress": {"[1 0 0], [0 1 0]": {"r²SCAN": -4, "HSE06": -6, "PBEsol": -3}}}, "classical_rates_with_an_assumed_prefactor_of_1e13_per_s": {"at_400_°C": {"log10_of_hops_per_s": {"r²SCAN": 4.8, "HSE06": 4.9, "PBEsol": 4.7}, "factor_at_1_GPa_of_pressure": {"r²SCAN": 1.0, "HSE06": 1.0, "PBEsol": 1.1}, "range_of_the_methods_in_decades": 0.2}}}, "agreement_of_the_methods": "Each of the defect's volumes and slopes has 3 methods. Of the 6 that aren't close to zero, they agree on every sign, and their range is a median 3% of the largest size.", "series_in_r²SCAN": {"hydrostatic_pressure": {"volume_change_%": [-1.5, 0.0, 1.5], "pressure_GPa": [3.18, 0.0, -2.92], "lowest_form": {"mean_distance_from_Pt_to_its_4_nearest_O_Å": [2.032, 2.036, 2.039]}, "saddle": {"mean_distance_from_Pt_to_its_4_nearest_O_Å": [2.063, 2.065, 2.067]}, "barrier_eV": [1.088, 1.095, 1.101]}, "biaxial_strain_on_(0 0 1)": {"strain_%": [-2.0, -1.0, 0.0, 1.0, 2.0], "stress_GPa": [-6.9, -3.34, 0.0, 3.11, 6.0], "volume_change_per_unit_strain": 1.31, "lowest_form": {"mean_distance_from_Pt_to_its_4_nearest_O_Å": [2.03, 2.033, 2.036, 2.038, 2.042]}, "saddle": {"mean_distance_from_Pt_to_its_4_nearest_O_Å": [2.063, 2.064, 2.065, 2.066, 2.067]}, "barrier_eV": [1.134, 1.115, 1.095, 1.073, 1.044]}, "uniaxial_stress_along_[1 0 0]_unless_another_is_named": {"strain_%": [-1.0, 0.0, 1.0], "stress_GPa": [-1.27, 0.0, 1.29], "volume_change_per_unit_strain": 0.26, "lowest_form": {"direction": ["[1 0 0]", null, "[0 1 0]"], "mean_distance_from_Pt_to_its_4_nearest_O_Å": [2.035, 2.036, 2.036]}, "saddle": {"mean_distance_from_Pt_to_its_4_nearest_O_Å": [2.065, 2.065, 2.065]}, "barrier_eV": [1.127, 1.095, 1.12]}}, "run_times": ["r²SCAN relaxation and search for lower states of the perfect supercell, in the DFT code (120 atoms): 69 s on 8 vCPUs (AMD EPYC).", "r²SCAN relaxation and search for lower states, in the DFT code (121 atoms): 245 s on 8 vCPUs (AMD EPYC 9755).", "r²SCAN relaxations and searches for lower states under strain of the perfect supercell, in the DFT code, 4 runs (120 atoms): 148 to 257 s each on 8 vCPUs (AMD EPYC, Intel Xeon).", "r²SCAN relaxations and searches for lower states under strain, in the DFT code (121 atoms): 1,627 s on 8 vCPUs (AMD EPYC 9755).", "r²SCAN saddle search and search for lower states, in the DFT code (121 atoms): 879 s on 8 vCPUs (AMD EPYC 9755).", "r²SCAN saddle searches and searches for lower states under strain, in the DFT code (121 atoms): 2,096 s on 8 vCPUs (AMD EPYC 9755).", "HSE06 relaxation and search for lower states of the perfect supercell, in the DFT code (120 atoms): 27 s on one H200.", "HSE06 relaxation and search for lower states, in the DFT code (121 atoms): 26 s on one H100.", "HSE06 saddle search and search for lower states, in the DFT code (121 atoms): 31 s on one H100.", "PBEsol relaxation and search for lower states of the perfect supercell, in the DFT code (120 atoms): 44 s on 8 vCPUs (AMD EPYC).", "PBEsol relaxation and search for lower states, in the DFT code (121 atoms): 91 s on 8 vCPUs (AMD EPYC 9755).", "PBEsol saddle search and search for lower states, in the DFT code (121 atoms): 107 s on 8 vCPUs (AMD EPYC 9755)."]}